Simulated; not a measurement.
{"formula": "La4IrSi", "space_group": "P2_1/m", "property": "relaxed structure and formation energy", "method": {"name": "r²SCAN", "program": "dft", "known_error": "On alloys and other crystals with few anions or none in our tests, it missed measured formation enthalpies by 0.05 eV per atom and volumes by 1.5% on average. Its competing phases and elements may have used any of our builds. Put on one zero, their energies agreed within 0.13 meV per atom in nine of ten, but about one magnetic run in fifty ended in another state."}, "notes": ["A learned potential took the relaxation's first steps, and DFT finished it. No distortion of lower symmetry was looked for, except any that an order of spins or orbitals brings, so the crystal may be unstable against one.", "The values with spin–orbit coupling rest on a further run, with no atom moved and the spins started along c. All the others leave it out.", "The hull is built from a list of measured and predicted phases of these elements, in the same method. Most of those were relaxed by a learned potential and then loosely by DFT, which in a few left the potential's cell as it was.", "In our tests the cohesive energies of 22 transition metals missed by 0.4 eV per atom on average, and a compound carries its elements' errors in proportion.", "The states at the Fermi level are averaged over about 0.1 eV.", "A label such as La1 counts that element's sites, in the structure's order.", "The formation energy is relative to double hcp La, fcc Ir and diamond Si.", "Our list of phases has no other structure of this formula, so none was compared."], "caution": "Some of these results are doubtful; see the notes after them.", "values": {"formation_energy_eV_per_atom": -0.592, "energy_above_hull_meV_per_atom": 80, "cohesive_energy_eV_per_atom": 5.18, "band_gap_eV": 0.0, "states_at_fermi_level_per_eV_per_atom": 0.94, "unenhanced_sommerfeld_coefficient_mJ_per_K2_per_mol_of_atoms": 2.22, "density_g_per_cm3": 7.05, "volume_Å3_per_atom": 30.45, "magnetic_order": "ferromagnetic", "kind_of_order_is_decided_in_this_method": false, "net_moment_μB_per_formula_unit": 0.67, "formation_energy_with_spin_orbit_eV_per_atom": -0.586, "band_gap_with_spin_orbit_eV": 0.0, "states_at_fermi_level_with_spin_orbit_per_eV_per_atom": 0.92, "dimensions_of_bonding": 3, "is_polar": false, "nearest_neighbours_Å": {"La–Ir": 2.83, "La–Si": 3.12}, "neighbours": {"La1": "1 Ir at 2.83 Å, 1 Si at 3.15 Å (Ir–La–Si 144°) and 6 La (2 at 3.74, 2 at 3.81 and 2 at 3.90 Å) [2 more Ir at 3.72 Å]", "La2": "1 Ir at 2.90 Å, 4 Si (1 at 3.14, 2 at 3.70 and 1 at 3.73 Å) and 4 La (2 at 3.71 and 2 at 3.86 Å)", "La3": "2 Ir at 2.88 and 3.09 Å, 2 Si at 3.12 and 3.16 Å and 8 La at 3.49 to 3.90 Å", "Ir": "6 La at 2.83 to 3.09 Å [trigonal prism]", "Si": "9 La (6 at 3.12 to 3.16 and 3 at 3.70 to 3.73 Å)"}, "lowest_mixture_of_other_formulas": [{"formula": "La5IrSi2", "space_group": "Pnma", "share_of_atoms": 0.667, "formation_energy_eV_per_atom": -0.74, "structure_is_by_analogy": true}, {"formula": "La3Ir", "space_group": "Pnma", "share_of_atoms": 0.333, "formation_energy_eV_per_atom": -0.535, "structure_is_from": "the Materials Project"}], "energy_above_that_mixture_meV_per_atom": 80}, "structure": {"cell": {"a": 6.473, "b": 6.997, "c": 8.068, "beta": 91.33}, "sites": [["La", "2e", 0.0979, 0.25, 0.1003], ["La", "2e", 0.8639, 0.25, 0.5969], ["La", "4f", 0.4135, 0.5004, 0.7719], ["Ir", "2e", 0.7103, 0.25, 0.931], ["Si", "2e", 0.3112, 0.25, 0.4547]], "relaxed_in": "r²SCAN", "before_relaxation": {"source": "a calculated one from the Alexandria database", "space_group": "P2_1/m", "cell": {"a": 6.408, "b": 6.956, "c": 8.082, "beta": 91.32}, "sites": [["La", "2e", 0.1064, 0.25, 0.1013], ["La", "2e", 0.8622, 0.25, 0.5989], ["La", "4f", 0.4064, 0.5028, 0.7692], ["Ir", "2e", 0.7084, 0.25, 0.9317], ["Si", "2e", 0.3104, 0.25, 0.455]]}}, "notes_on_the_results": {"notes": ["The magnetic order is undecided, since a rougher run with opposed spins, which are slight within the atomic spheres, ended near or below parallel spins and wasn't followed up. DFT often gives a metal weak moments that the real one lacks, so this one's may not be real."]}, "run_times": {"relaxation_and_ground_state": ["The learned potential PET-MAD, first guess at the structure, which DFT may not use (12 atoms): 14 s on 4 vCPUs (Intel Xeon).", "r²SCAN single point, 2 runs (12 atoms): 20 s (96 k-points, light settings) and 45 s (36 k-points, spin-polarised) on 4 vCPUs (AMD EPYC).", "r²SCAN single point, 11 runs (12 atoms): from 15 s (252 k-points) to 78 s (96 k-points, spin-polarised, light settings) on 16 vCPUs, summing to 6.9 min.", "r²SCAN relaxation, 2 runs (12 atoms, 7 steps): 41 s (252 k-points) and 99 s (120 k-points, spin-polarised) on 16 vCPUs.", "r²SCAN single point with band energies (12 atoms, 252 k-points, bands at 198 k-points, spin-polarised): 92 s on 16 vCPUs (AMD EPYC).", "r²SCAN single point with density of states (12 atoms, 54 k-points, 432-point k-mesh for the density of states, spin-polarised): 36 s on 16 vCPUs (AMD EPYC).", "r²SCAN+SOC single point with density of states (12 atoms, 54 k-points, 432-point k-mesh for the density of states): 3.1 min on 16 vCPUs (AMD EPYC).", "Together these used 4.0 vCPU-hours."]}}